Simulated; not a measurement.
{"formula": "MnFeRu2", "space_group": "P4/mmm", "property": "magnetic ground state among collinear orders", "method": {"name": "r²SCAN", "program": "dft", "known_error": "On metals of V to Ni other than oxides and halides in our tests, it told rightly whether a magnet has a net moment or is an antiferromagnet in 82 of 96, made strong magnets' net moments 14% too large on average, and gave moments to 13 of 22 that have no magnetic order. Its competing phases and elements may have used any of our builds. Put on one zero, their energies agreed within 0.13 meV per atom in nine of ten, but about one magnetic run in fifty ended in another state."}, "notes": ["The moments are spins alone, and a site's is that within a sphere whose radius is about 0.4 of its atom's shortest bond.", "r²SCAN puts the magnetic metals Cr, Fe and Co too low in energy beside many of their compounds, so one that has been made can seem unstable, most of all where that element is among its competing phases.", "Plain r²SCAN's moments in the antiferromagnetic metals that we tested were about right where the measured ones are large, but 1 to 2 μB too high where those are about 2 μB or less. Plain r²SCAN also gives moments, small or large, to many metals that have no magnetic order."], "caution": "Some of these results are doubtful; see the notes after them.", "structure": {"cell": {"a": 4.197, "c": 3.003}, "sites": [["Mn", "1a", 0, 0, 0], ["Fe", "1c", 0.5, 0.5, 0], ["Ru", "2e", 0, 0.5, 0.5]], "relaxed_in": "r²SCAN", "starting_structure": "a calculated one from the Alexandria database"}, "values": {"magnetic_order": "antiferromagnetic", "kind_of_order_is_decided_in_this_method": true, "net_moment_μB_per_formula_unit": 0.0, "site_moments_μB": {"Mn": [3.44, -3.44], "Fe": [3.21, -3.21], "Ru": [0.49, -0.49, 0.0]}, "list_of_orders": [{"order": "the ground state's order (spins opposed in all of the Mn–Mn pairs at 2.98 Å, none of the Fe–Fe pairs at 2.98 Å, half of the Fe–Mn pairs at 2.98 Å and half of the Fe–Fe pairs at 4.22 Å)", "energy_meV_per_magnetic_atom": -8.3}, {"order": "parallel spins", "energy_meV_per_magnetic_atom": 0}, {"order": "spins opposed in none of the Mn–Mn pairs at 2.98 Å, none of the Fe–Fe pairs at 2.98 Å, half of the Fe–Mn pairs at 2.98 Å and half of the Fe–Fe pairs at 4.22 Å", "energy_meV_per_magnetic_atom": 12.8}, {"order": "Fe opposed to Mn (spins opposed in none of the Mn–Mn pairs at 2.98 Å, none of the Fe–Fe pairs at 2.98 Å, all of the Fe–Mn pairs at 2.98 Å and none of the Fe–Fe pairs at 4.22 Å)", "energy_meV_per_magnetic_atom": 41}]}, "ground_state": {"method": "r²SCAN", "program": "dft", "energy_above_hull_meV_per_atom": 39}, "notes_on_the_results": {"notes": ["By their coarse meshes of k-points, the list's energies can be several meV off.", "The crystal's relaxation moved far from the starting structure.", "Spins are opposed in half of the Fe–Mn pairs at 2.97 Å and in none of the Fe–Fe pairs at 3.00 Å.", "This is the lowest state found from 17 collinear starts. The list's distances and energies, per Mn or Fe atom, are from rougher runs with fewer k-points, on the structure relaxed from parallel spins. With the two compared states relaxed and with the full k-points, this state lies 14.0 meV per Mn or Fe atom below parallel spins. The list leaves out further states, from +24 up."]}}